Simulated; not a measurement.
{"material": "Ge/Zn₀.₁₂₅Mg₀.₈₇₅S₀.₈₇₅Se₀.₁₂₅ on Ge(110)", "family": "junctions between semiconductors of different families", "design": {"substrate": "Ge", "face": "110", "first": "Ge", "second": "Zn0.125Mg0.875S0.875Se0.125"}, "junction": "Ge/Zn₀.₁₂₅Mg₀.₈₇₅S₀.₈₇₅Se₀.₁₂₅ on Ge(110)", "substrate": "Ge", "face": "110", "method": "VASP. Each layer is strained to the substrate's lattice and relaxed in r²SCAN+rVV10. Its band edges are HSE06's, plus the shift that spin–orbit coupling gives the valence edge in r²SCAN. A superlattice of the two, relaxed in r²SCAN, lines them up. An alloy's conduction edge is the centre of its lowest unfolded valley. Its valence edge comes from the centre of its cell's three top levels, split again by the standard three-band formula, with its parents' calculated splitting under this strain and the cell's own strength of spin–orbit coupling.", "check_against_measurements": {"summary": "Against 14 measured junctions between families, the barrier for holes missed by 0.38 eV on average and by up to 0.75. Ten have germanium or its tin alloy as one side, six of them from one laboratory, and all ten steps came out too large in size. Only two join a III–V to a II–VI, and both came out about 0.2 eV too small. The other two, with silicon and copper chloride, came out 0.6 eV too small, and silicon-rich layers were left out of these rules after that was seen. Ten were measured on (001), where the offset depends on the interface's make-up, and all were calculated on (110). Barriers for electrons missed by 0.34 on average, their changes were no better than predicting none, and the gaps weren't scored.", "properties": {"barrier for holes": {"bar": "missed, with values 0.38 eV off on average against a bar of 0.34, though its error in a change is 0.17 where predicting no change has 0.49", "least_change_taken_as_resolved": "0.65 eV"}}, "failed": {"barrier for electrons": "an error in a change of 0.34 eV, against a bar of 0.17 and 0.33 for predicting no change"}}, "limits": "The atoms are at rest and the interfaces abrupt. Each layer is taken as coherent and uniform, whether or not it could be grown so. This method's gaps are mostly too small, by up to about 0.3 eV in cubic III–V compounds, 0.5 in cubic II–VI ones and 0.9 in ZnO, so it can close a narrow gap that is really open. Real interfaces between families mix and dope each other, which is left out. Against the centre of the top levels in cells of 256 atoms, in r²SCAN without spin–orbit coupling, an alloy's valence edge was mostly within 0.04 eV, but up to 0.12 too low in alloys of very unlike anions, whose highest, partly localised level lay up to 0.18 above it. The small cell also mixes the valleys, so the conduction edge can lie 0.3 eV above the cell's lowest level, and is then uncertain by about 0.1.", "definition": "A barrier is the step in energy that a carrier meets in passing from the first layer into the second, as the mean of the superlattice's two interfaces. For electrons it is the second layer's conduction edge less the first's, and for holes the first layer's valence edge less the second's.", "barriers_eV": {"HSE06": {"electrons": 0.364, "holes": 2.899}, "HSE06 with spin–orbit coupling": {"electrons": 0.364, "holes": 2.935}}, "alignment_as_calculated": "of type I, with both carriers in the first layer, though its smaller barrier is near enough to zero for the method's error to change the type", "first_layer": {"material": "Ge", "cell": "four atoms", "unstrained_a_by_Vegards_law_A": 5.65, "mean_strain_in_plane_percent": 0.0, "strain_along_growth_axis_percent": -0.0, "mean_tensile_stress_in_plane_GPa": -0.1, "mean_bond_lengths_A": {"Ge–Ge": 2.447}, "band_gap_eV": {"HSE06": 0.812, "HSE06 with spin–orbit coupling": 0.716}, "HSE06_valleys_above_conduction_edge_eV": {"L": [-0.0, -0.0, 0.0, 0.0], "Γ": [0.09], "Δ": [0.24, 0.24, 0.24], "X": [0.44, 0.44, 0.44]}, "r2SCAN_splitting_of_top_two_valence_bands_eV": 0.0, "structure_before_relaxing": {"cell_A": [[3.995, 0.0, 0.0], [0.0, 5.65, 0.0], [0.0, 0.0, 3.995]], "symbols": ["Ge", "Ge", "Ge", "Ge"], "positions_A": [[0.0, 0.0, 0.999], [0.0, 1.412, 2.996], [1.998, 2.825, 2.996], [1.998, 4.238, 0.999]]}, "structure_after_relaxing": {"cell_A": [[3.995, 0.0, 0.0], [0.0, 5.65, 0.0], [0.0, 0.0, 3.995]], "symbols": ["Ge", "Ge", "Ge", "Ge"], "positions_A": [[0.0, 0.0, 0.999], [0.0, 1.412, 2.996], [1.998, 2.825, 2.996], [1.998, 4.238, 0.999]]}}, "second_layer": {"material": "Zn0.125Mg0.875S0.875Se0.125", "cell": "one special quasirandom structure of 32 atoms", "unstrained_a_by_Vegards_law_A": 5.648, "mean_strain_in_plane_percent": 0.04, "strain_along_growth_axis_percent": 0.06, "mean_tensile_stress_in_plane_GPa": 0.1, "mean_bond_lengths_A": {"Mg–S": 2.447, "Mg–Se": 2.534, "Zn–S": 2.365, "Zn–Se": 2.447}, "band_gap_eV": {"HSE06": 4.075, "HSE06 with spin–orbit coupling": 4.015}, "HSE06_valleys_above_conduction_edge_eV": {"Γ": [0.0], "X": [0.5, 0.5, 0.49], "Δ": [0.7, 0.69, 0.68], "L": [1.67, 1.68, 1.68, 1.66]}, "splitting_of_top_two_valence_bands_from_its_parents_under_this_strain_eV": 0.002, "small_cells_own_highest_level_above_the_valence_edge_eV": 0.037, "structure_before_relaxing": {"cell_A": [[7.99, 0.0, 0.0], [0.0, 11.3, 0.0], [0.0, 0.0, 7.986]], "symbols": ["Zn", "S", "Mg", "S", "Mg", "S", "Mg", "S", "Mg", "S", "Zn", "S", "Mg", "S", "Mg", "Se", "Mg", "S", "Mg", "S", "Mg", "S", "Mg", "S", "Mg", "S", "Mg", "S", "Mg", "Se", "Mg", "S"], "positions_A": [[0.0, 0.0, 0.998], [0.0, 1.412, 2.995], [1.998, 2.825, 2.995], [1.998, 4.238, 0.998], [0.0, 0.0, 4.991], [0.0, 1.412, 6.988], [1.998, 2.825, 6.988], [1.998, 4.238, 4.991], [0.0, 5.65, 0.998], [0.0, 7.062, 2.995], [1.998, 8.475, 2.995], [1.998, 9.888, 0.998], [0.0, 5.65, 4.991], [0.0, 7.062, 6.988], [1.998, 8.475, 6.988], [1.998, 9.888, 4.991], [3.995, 0.0, 0.998], [3.995, 1.412, 2.995], [5.993, 2.825, 2.995], [5.993, 4.238, 0.998], [3.995, 0.0, 4.991], [3.995, 1.412, 6.988], [5.993, 2.825, 6.988], [5.993, 4.238, 4.991], [3.995, 5.65, 0.998], [3.995, 7.062, 2.995], [5.993, 8.475, 2.995], [5.993, 9.888, 0.998], [3.995, 5.65, 4.991], [3.995, 7.062, 6.988], [5.993, 8.475, 6.988], [5.993, 9.888, 4.991]]}, "structure_after_relaxing": {"cell_A": [[7.99, 0.0, 0.0], [0.0, 11.3, 0.0], [0.0, 0.0, 7.992]], "symbols": ["Zn", "S", "Mg", "S", "Mg", "S", "Mg", "S", "Mg", "S", "Zn", "S", "Mg", "S", "Mg", "Se", "Mg", "S", "Mg", "S", "Mg", "S", "Mg", "S", "Mg", "S", "Mg", "S", "Mg", "Se", "Mg", "S"], "positions_A": [[0.013, 0.001, 1.014], [-0.006, 1.388, 2.918], [1.992, 2.797, 2.973], [1.989, 4.228, 1.007], [-0.052, 0.066, 4.97], [-0.0, 1.362, 7.063], [1.996, 2.798, 7.018], [1.987, 4.193, 4.986], [0.002, 5.653, 1.017], [0.03, 7.095, 2.99], [1.96, 8.449, 2.939], [1.93, 9.91, 1.077], [0.011, 5.65, 4.98], [-0.006, 7.037, 7.0], [1.935, 8.496, 7.077], [1.983, 9.862, 4.937], [3.994, -0.026, 1.024], [4.0, 1.421, 2.981], [5.997, 2.801, 2.969], [5.999, 4.238, 1.012], [4.049, 0.032, 4.975], [3.994, 1.39, 7.011], [5.992, 2.801, 7.02], [6.008, 4.204, 4.98], [3.993, 5.618, 1.079], [3.937, 7.135, 2.983], [5.996, 8.504, 2.972], [6.065, 9.959, 1.007], [3.991, 5.618, 4.914], [4.019, 7.069, 7.003], [6.078, 8.55, 7.004], [6.006, 9.903, 4.976]]}}, "superlattice_before_relaxing": {"cell_A": [[7.99, 0.0, 0.0], [0.0, 11.3, 0.0], [0.0, 0.0, 31.965]], "symbols": ["Ge", "Ge", "Ge", "Ge", "Ge", "Ge", "Ge", "Ge", "Ge", "Ge", "Ge", "Ge", "Ge", "Ge", "Ge", "Ge", "Ge", "Ge", "Ge", "Ge", "Ge", "Ge", "Ge", "Ge", "Ge", "Ge", "Ge", "Ge", "Ge", "Ge", "Ge", "Ge", "Ge", "Ge", "Ge", "Ge", "Ge", "Ge", "Ge", "Ge", "Ge", "Ge", "Ge", "Ge", "Ge", "Ge", "Ge", "Ge", "Ge", "Ge", "Ge", "Ge", "Ge", "Ge", "Ge", "Ge", "Ge", "Ge", "Ge", "Ge", "Ge", "Ge", "Ge", "Ge", "Zn", "S", "Mg", "S", "Mg", "S", "Mg", "S", "Mg", "S", "Zn", "S", "Mg", "S", "Mg", "Se", "Mg", "S", "Mg", "S", "Mg", "S", "Mg", "S", "Mg", "S", "Mg", "S", "Mg", "Se", "Mg", "S", "Zn", "S", "Mg", "S", "Mg", "S", "Mg", "S", "Mg", "S", "Zn", "S", "Mg", "S", "Mg", "Se", "Mg", "S", "Mg", "S", "Mg", "S", "Mg", "S", "Mg", "S", "Mg", "S", "Mg", "Se", "Mg", "S"], "positions_A": [[7.99, 0.0, 0.999], [7.99, 1.412, 2.996], [1.998, 2.825, 2.996], [1.998, 4.238, 0.999], [7.99, 0.0, 4.994], [7.99, 1.412, 6.992], [1.998, 2.825, 6.992], [1.998, 4.238, 4.994], [7.99, 0.0, 8.989], [7.99, 1.412, 10.987], [1.998, 2.825, 10.987], [1.998, 4.238, 8.989], [7.99, 0.0, 12.984], [7.99, 1.412, 14.982], [1.998, 2.825, 14.982], [1.998, 4.238, 12.984], [7.99, 5.65, 0.999], [7.99, 7.062, 2.996], [1.998, 8.475, 2.996], [1.998, 9.888, 0.999], [7.99, 5.65, 4.994], [7.99, 7.062, 6.992], [1.998, 8.475, 6.992], [1.998, 9.888, 4.994], [7.99, 5.65, 8.989], [7.99, 7.062, 10.987], [1.998, 8.475, 10.987], [1.998, 9.888, 8.989], [7.99, 5.65, 12.984], [7.99, 7.062, 14.982], [1.998, 8.475, 14.982], [1.998, 9.888, 12.984], [3.995, 0.0, 0.999], [3.995, 1.412, 2.996], [5.993, 2.825, 2.996], [5.993, 4.238, 0.999], [3.995, 0.0, 4.994], [3.995, 1.412, 6.992], [5.993, 2.825, 6.992], [5.993, 4.238, 4.994], [3.995, 0.0, 8.989], [3.995, 1.412, 10.987], [5.993, 2.825, 10.987], [5.993, 4.238, 8.989], [3.995, 0.0, 12.984], [3.995, 1.412, 14.982], [5.993, 2.825, 14.982], [5.993, 4.238, 12.984], [3.995, 5.65, 0.999], [3.995, 7.062, 2.996], [5.993, 8.475, 2.996], [5.993, 9.888, 0.999], [3.995, 5.65, 4.994], [3.995, 7.062, 6.992], [5.993, 8.475, 6.992], [5.993, 9.888, 4.994], [3.995, 5.65, 8.989], [3.995, 7.062, 10.987], [5.993, 8.475, 10.987], [5.993, 9.888, 8.989], [3.995, 5.65, 12.984], [3.995, 7.062, 14.982], [5.993, 8.475, 14.982], [5.993, 9.888, 12.984], [0.013, 0.001, 16.995], [7.985, 1.388, 18.898], [1.992, 2.797, 18.953], [1.989, 4.228, 16.988], [7.939, 0.066, 20.95], [7.99, 1.362, 23.044], [1.996, 2.798, 22.999], [1.987, 4.193, 20.967], [0.002, 5.653, 16.997], [0.03, 7.095, 18.97], [1.96, 8.449, 18.919], [1.93, 9.91, 17.058], [0.011, 5.65, 20.961], [7.984, 7.037, 22.981], [1.935, 8.496, 23.058], [1.983, 9.862, 20.918], [3.994, 11.274, 17.004], [4.0, 1.421, 18.962], [5.997, 2.801, 18.95], [5.999, 4.238, 16.992], [4.049, 0.032, 20.956], [3.994, 1.39, 22.991], [5.992, 2.801, 23.001], [6.008, 4.204, 20.961], [3.993, 5.618, 17.06], [3.937, 7.135, 18.963], [5.996, 8.504, 18.953], [6.065, 9.959, 16.987], [3.991, 5.618, 20.894], [4.019, 7.069, 22.984], [6.078, 8.55, 22.985], [6.006, 9.903, 20.957], [0.013, 0.001, 24.987], [7.985, 1.388, 26.891], [1.992, 2.797, 26.946], [1.989, 4.228, 24.98], [7.939, 0.066, 28.942], [7.99, 1.362, 31.036], [1.996, 2.798, 30.991], [1.987, 4.193, 28.959], [0.002, 5.653, 24.99], [0.03, 7.095, 26.963], [1.96, 8.449, 26.912], [1.93, 9.91, 25.05], [0.011, 5.65, 28.953], [7.984, 7.037, 30.973], [1.935, 8.496, 31.05], [1.983, 9.862, 28.91], [3.994, 11.274, 24.997], [4.0, 1.421, 26.954], [5.997, 2.801, 26.942], [5.999, 4.238, 24.985], [4.049, 0.032, 28.948], [3.994, 1.39, 30.984], [5.992, 2.801, 30.993], [6.008, 4.204, 28.953], [3.993, 5.618, 25.052], [3.937, 7.135, 26.955], [5.996, 8.504, 26.945], [6.065, 9.959, 24.98], [3.991, 5.618, 28.887], [4.019, 7.069, 30.976], [6.078, 8.55, 30.977], [6.006, 9.903, 28.949]]}, "superlattice_after_relaxing": {"cell_A": [[7.99, 0.0, 0.0], [0.0, 11.3, 0.0], [0.0, 0.0, 31.965]], "symbols": ["Ge", "Ge", "Ge", "Ge", "Ge", "Ge", "Ge", "Ge", "Ge", "Ge", "Ge", "Ge", "Ge", "Ge", "Ge", "Ge", "Ge", "Ge", "Ge", "Ge", "Ge", "Ge", "Ge", "Ge", "Ge", "Ge", "Ge", "Ge", "Ge", "Ge", "Ge", "Ge", "Ge", "Ge", "Ge", "Ge", "Ge", "Ge", "Ge", "Ge", "Ge", "Ge", "Ge", "Ge", "Ge", "Ge", "Ge", "Ge", "Ge", "Ge", "Ge", "Ge", "Ge", "Ge", "Ge", "Ge", "Ge", "Ge", "Ge", "Ge", "Ge", "Ge", "Ge", "Ge", "Zn", "S", "Mg", "S", "Mg", "S", "Mg", "S", "Mg", "S", "Zn", "S", "Mg", "S", "Mg", "Se", "Mg", "S", "Mg", "S", "Mg", "S", "Mg", "S", "Mg", "S", "Mg", "S", "Mg", "Se", "Mg", "S", "Zn", "S", "Mg", "S", "Mg", "S", "Mg", "S", "Mg", "S", "Zn", "S", "Mg", "S", "Mg", "Se", "Mg", "S", "Mg", "S", "Mg", "S", "Mg", "S", "Mg", "S", "Mg", "S", "Mg", "Se", "Mg", "S"], "positions_A": [[7.983, 0.123, 1.122], [7.986, 1.689, 3.014], [1.99, 3.095, 3.04], [1.989, 4.329, 0.941], [7.985, 0.241, 4.998], [7.985, 1.663, 6.997], [1.991, 3.079, 7.032], [1.994, 4.493, 5.038], [7.986, 0.253, 9.001], [7.987, 1.671, 10.994], [1.996, 3.08, 11.032], [1.992, 4.491, 9.029], [7.988, 0.26, 12.982], [8.001, 1.483, 15.09], [2.003, 2.901, 14.905], [1.991, 4.506, 13.035], [7.983, 5.729, 1.137], [7.986, 7.345, 2.992], [1.992, 8.761, 3.023], [1.984, 10.023, 0.93], [7.985, 5.905, 4.989], [7.984, 7.318, 6.992], [1.992, 8.728, 7.038], [1.994, 10.134, 5.04], [7.985, 5.904, 8.989], [7.985, 7.307, 10.988], [1.997, 8.714, 11.04], [1.993, 10.137, 9.039], [7.984, 5.92, 12.995], [7.985, 7.181, 15.076], [1.984, 8.585, 14.915], [1.999, 10.16, 13.029], [3.994, 0.104, 1.11], [3.989, 1.685, 2.998], [5.99, 3.09, 3.047], [5.993, 4.325, 0.952], [3.988, 0.248, 4.991], [3.989, 1.666, 6.992], [5.988, 3.079, 7.035], [5.985, 4.493, 5.04], [3.989, 0.253, 8.991], [3.991, 1.665, 10.985], [5.987, 3.078, 11.034], [5.989, 4.491, 9.032], [3.993, 0.277, 12.987], [3.988, 1.493, 15.099], [5.991, 2.889, 14.921], [5.995, 4.493, 13.042], [3.994, 5.7, 1.182], [3.988, 7.34, 3.005], [5.986, 8.756, 3.017], [5.998, 10.016, 0.925], [3.989, 5.91, 5.004], [3.99, 7.319, 7.006], [5.987, 8.73, 7.031], [5.984, 10.135, 5.031], [3.991, 5.9, 8.996], [3.993, 7.296, 10.999], [5.986, 8.717, 11.028], [5.987, 10.14, 9.031], [3.997, 5.92, 13.018], [3.996, 7.207, 15.092], [6.003, 8.594, 14.899], [5.987, 10.161, 13.013], [0.021, -0.089, 16.936], [7.984, 1.161, 18.963], [1.989, 2.538, 18.954], [2.0, 4.052, 17.0], [7.947, -0.188, 20.975], [7.996, 1.132, 23.036], [1.998, 2.559, 22.951], [1.988, 3.963, 20.941], [0.013, 5.497, 17.033], [0.043, 6.867, 19.042], [1.976, 8.192, 18.882], [1.92, 9.707, 17.034], [0.02, 5.409, 20.997], [7.983, 6.803, 22.991], [1.931, 8.247, 23.003], [1.997, 9.629, 20.878], [3.98, 11.09, 17.06], [4.012, 1.202, 19.041], [6.012, 2.566, 18.943], [5.993, 4.077, 16.999], [4.055, -0.205, 21.009], [4.009, 1.178, 23.006], [6.011, 2.582, 22.958], [6.015, 3.986, 20.935], [3.984, 5.504, 17.023], [3.956, 6.903, 19.01], [6.017, 8.256, 18.936], [6.071, 9.775, 16.976], [3.987, 5.37, 20.915], [4.021, 6.835, 22.98], [6.079, 8.31, 22.943], [6.009, 9.668, 20.929], [0.018, -0.246, 24.969], [7.988, 1.138, 26.873], [1.99, 2.537, 26.882], [1.993, 3.98, 24.932], [7.943, -0.194, 28.916], [7.979, 1.247, 30.942], [1.995, 2.673, 30.906], [1.983, 3.976, 28.842], [0.015, 5.406, 24.979], [0.045, 6.858, 26.945], [1.977, 8.204, 26.833], [1.941, 9.672, 24.984], [0.017, 5.411, 28.93], [7.972, 6.832, 30.962], [1.924, 8.304, 30.967], [1.991, 9.624, 28.815], [3.997, 11.044, 24.984], [4.01, 1.18, 26.957], [6.013, 2.558, 26.873], [6.01, 4.005, 24.936], [4.046, -0.213, 28.959], [4.002, 1.249, 30.956], [5.992, 2.7, 30.898], [6.009, 4.009, 28.829], [3.992, 5.364, 25.022], [3.951, 6.889, 26.927], [6.012, 8.253, 26.88], [6.064, 9.72, 24.932], [3.979, 5.363, 28.848], [4.01, 6.86, 30.937], [6.065, 8.369, 30.899], [6.004, 9.671, 28.853]]}, "run_times": ["r²SCAN+rVV10 relaxation of a strained layer in VASP, 2 runs (4 to 32 atoms): 65 to 4,021 s each on 16 vCPUs (AMD EPYC, Intel Xeon).", "r²SCAN and HSE06 levels of a strained layer in VASP, 2 runs (4 to 32 atoms): 246 to 1,358 s each on 16 vCPUs (AMD EPYC, Intel Xeon).", "r²SCAN levels of a strained layer, without and with spin–orbit coupling, in VASP, 2 runs (4 to 32 atoms): 62 to 538 s each on 16 vCPUs (Intel Xeon).", "r²SCAN relaxation of the superlattice in VASP (128 atoms): 2,426 s on 60 vCPUs (Intel Xeon)."]}